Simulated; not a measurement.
{"formula": "Ba5ZnIn4", "space_group": "P4/mmm", "property": "optical response and colour of a metal", "method": {"name": "r²SCAN", "program": "dft", "known_error": "In our tests on 21 metals, its reflectance near 633 nm missed the measured one by 4 percentage points in the median, but by 19 to 28 in copper, TiN and AuAl₂, and in an earlier test by 38 in VN."}, "notes": ["The spectrum is that of independent particles, without local fields or spin–orbit coupling. The free electrons' damping isn't calculated, but taken as 0.1 eV. The transitions between bands are smeared by 0.1 eV, and their lifetimes, which would smooth peaks and dips, are left out.", "A reflectance is a flat surface's at normal incidence, and the colour is that of its mirror reflection in daylight. They and ε are means over polarisations. The film is free-standing and has that mean ε, and the sunlight is AM1.5G. The sphere is far smaller than the wavelength, and a value for a range is a mean over photon energy.", "The lowest plasmon is taken as the first energy at which ε₁ rises through zero with an ε₂ under 2, or under 5 if that zero is sharp. The strongest peak of energy loss can lie far higher. Over 8 eV ε₁ often grazes zero, so the plasmon can be many eV wide, and another zero could have counted. Its energy hasn't been tested against measurement."], "values": {"unscreened_plasma_energy_of_free_electrons_eV": 3.82, "least_unscreened_plasma_energy_over_polarisations_eV": 2.93, "polarisation_of_plasmon_and_onset": "across c", "lowest_plasmon_eV": 9.45, "interband_onset_eV": null, "reflectance_percent": {"450 nm": 63, "550 nm": 67, "633 nm": 64, "650 nm": 64}, "permittivity_at_633_nm": {"ε1": -9.3, "ε2": 15}, "interband_ε2": {"0.5 eV": 40, "0.75 eV": 32, "1 eV": 21, "1.25 eV": 17, "1.5 eV": 21, "2 eV": 14, "3 eV": 3.5, "5 eV": 3.5}, "plasmonic_quality_−ε1/ε2_at_633_nm": 0.62, "colour_CIELAB": {"L*": 85, "a*": -2, "b*": 2, "C*": 3}, "sunlight_absorbed_by_an_opaque_piece_percent": 37, "daylight_through_a_10_nm_film_percent": 35, "width_of_hyperbolic_range_eV": 0.0, "absorption_of_a_small_sphere_in_water_um2_per_um3": {"400 to 700 nm": 37, "700 to 1350 nm": 6.8}, "mean_interband_ε2_from_800_to_2500_nm": 25}, "structure": {"cell": {"a": 4.206, "c": 21.389}, "sites": [["Ba", "1a", 0, 0, 0], ["Ba", "2g", 0, 0, 0.2028], ["Ba", "2g", 0, 0, 0.4056], ["Zn", "1d", 0.5, 0.5, 0.5], ["In", "2h", 0.5, 0.5, 0.1011], ["In", "2h", 0.5, 0.5, 0.3043]], "relaxed_in": "r²SCAN", "starting_structure": "a calculated one from the Alexandria database"}, "ground_state": {"method": "r²SCAN", "program": "dft", "energy_above_hull_meV_per_atom": 64, "magnetic_order": "none"}, "notes_on_the_results": {"notes": ["The free electrons' plasma energy is 3.82 eV (4.2 across c and 2.9 along c). The plasmon is given for light polarised across c, where the crystal conducts best. With the transitions between bands, the lowest plasmon lies at 9.45 eV, where that polarisation's ε₁ rises through zero and ε₂, with the free electrons' part, is 0.48.", "Up to 8 eV, the mean ε₂ of the transitions between bands has a local peak of 5.7 at 4.4 eV. For light polarised across c, the ε₂ of the transitions between bands is already over 1 at 0.3 eV, the lowest energy that is looked at, so no onset is given. A clear window, in which it stays under 1 just above the plasmon, is looked for only where the plasmon lies under 5 eV.", "Between 0.5 and 5 eV, a small sphere of it in water absorbs with its most prominent peak at 3.04 eV, where its cross-section for each volume is 90 μm² per μm³ and ε is −3.4 + 3.3i for the polarisation that absorbs most. By 5 eV that cross-section has risen further, to 120. The sphere's plasmon needs ε₁ near −3.5 and a small ε₂.", "From 4.06 eV to 4.24 eV, ε₁ is negative for one polarisation and positive for another. But to count as hyperbolic it has to be larger in size than ε₂ in both, and no such range is 0.05 eV wide. Within that stretch it comes nearest at 4.10 eV, where ε is −0.24 + 4.5i across c and 0.22 + 4.3i along c."]}, "run_times": {"this_property": ["r²SCAN single point with independent-particle optics (10 atoms, 162 k-points, 188 bands, k·p interpolation between the k-points): 3.0 min on 4 vCPUs (AMD EPYC)."]}}